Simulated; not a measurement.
{"formula": "Sr2FeIrO6", "space_group": "C2/m", "property": "lattice thermal conductivity", "of": {"temperature_K": 300}, "method": {"name": "harmonic phonons by finite displacements in r²SCAN+U", "program": "Our DFT code for the forces and phonopy 4.13 for the interpolation, with our own scripts for the force constants and sums", "known_error": "In our tests of r²SCAN, 11 of 136 crystals with a measured structure had an imaginary mode, and in 7 crystals whose lowest mode was at 20i to 73i cm⁻¹, VASP's lay within 9 cm⁻¹ of it."}, "notes": ["Its magnetic state has less symmetry than its space group, as has any distortion that comes with it, which can split modes, and where it makes two kinds of one named point, the softer is listed.", "The electrons are smeared by 0.15 eV, which weakens any anomaly that comes from the Fermi surface.", "r²SCAN can invent an imaginary mode in a magnetic metal: in our test it gave a stable ferromagnet (hcp Co) a large one, in two programs.", "The k-points can move a metal's low modes far: in our tests a denser mesh raised one by half in one metal, and made a large imaginary one real in another.", "Wavevectors q are in the reciprocal axes of the conventional cell.", "The values leave out spin–orbit coupling.", "The remaining notes are on the crystal's structure and ground state.", "The magnetic orders were compared without spin–orbit coupling, which is strong on Ir, and can change which is lowest.", "r²SCAN+U can choose the wrong magnetic order, or give one to a crystal that really has none."], "caution": "The crystal's structure or ground state is in some doubt; see the notes after the results.", "structure": {"cell": {"a": 9.629, "b": 5.552, "c": 5.596, "beta": 125.49}, "sites": [["Sr", "4i", 0.2499, 0, 0.7483], ["Fe", "2a", 0, 0, 0], ["Ir", "2d", 0, 0.5, 0.5], ["O", "4i", 0.2526, 0, 0.2074], ["O", "8j", 0.0235, 0.2525, 0.2766]], "relaxed_in": "r²SCAN+U (U = 2.5 eV on Fe)", "starting_structure": "a calculated one from the Materials Project"}, "values": {"conductivity_W_per_m_K": null}, "ground_state": {"method": "r²SCAN+U", "program": "our DFT code", "energy_above_hull_meV_per_atom": 0, "magnetic_order": "ferromagnetic"}, "notes_on_the_results": {"notes": ["No conductivity was calculated, since the Boltzmann equation needs every phonon to be real.", "There are imaginary modes at 1 of the 8 wavevectors that were calculated. The lowest calculated mode is 30i cm⁻¹ at the zone-boundary point q = (1, 0, 0). It has 66% of its kinetic energy on O and 34% on Sr. O moves furthest. So the crystal, as calculated, would distort at 0 K, unless zero-point motion prevents it. Heat can make such a structure stable, which harmonic phonons can't show.", "The remaining notes are on the crystal's structure and ground state.", "The crystal's relaxation began in space group P-1 with 10 atoms in the primitive cell, and ended within 0.03 Å of the higher symmetry of space group C2/m.", "The crystal comes out as a metal with its U, which suits insulators: a U favours moments, and an order of charges or orbitals that would open a gap can be missed."]}, "run_times": {"this_property": ["Our DFT code, r²SCAN+U single point, 170 runs (spin-polarised): from 19 s (10 atoms, 8×8×8 k-mesh) to 4.8 min (20 atoms, 840 k-points) on 16 vCPUs, summing to 3.2 h.", "phonopy, phonon spectrum and thermal properties from given force constants (10 atoms): 3 s on 4 vCPUs (Intel Xeon).", "phonopy, phonon density of states from given force constants (10 atoms): 1 s on 4 vCPUs (Intel Xeon).", "Together these used 51 vCPU-hours."]}}